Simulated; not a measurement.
{"formula": "Sc4TiAl5", "space_group": "P4/mmm", "property": "orbital make-up of the electronic states", "method": {"name": "r²SCAN, with Löwdin's projections of the states", "program": "our DFT code", "known_error": "In our tests on 61 crystals, our DFT code and VASP agreed within 0.05 eV on a centre and 1 point on a share nine times in ten, but another choice of orbitals often changes a share by 10 to 60% of itself, and typically moves a centre by 0.1 eV, or by 0.3 for an early metal's d and 0.7 for a metal's p."}, "notes": ["Our DFT code projects the states on free atoms' orbitals, made orthogonal by Löwdin's method, and our own script averages over energy, so counts and shares are approximate.", "A shell's centre is the mean energy of the middle 80% of its filled states, over all its element's atoms, and its marks are the means around their 10% and 90% points. Its count includes its share of the bonds, so a formally empty shell has one too.", "Energies are from the Fermi level, and states are counted down to −17 eV. A shell may have gaps between its marks, so its centre is a mean and needn't be a level. Weight in a distant band can pull a mark far out, and the centre too.", "Densities of states are of both spins, and are converged to about 5%, except beside narrow peaks and in dips. Those at the Fermi level are averaged over about 0.1 eV, so beside a steep edge they take in its tail.", "The rest of the states lies in shells that aren't named, such as most elements' outer s, or in no orbital, as between the atoms. Most metals' empty p shells aren't projected on, so their neighbours' counts and shares take in part of that weight.", "The d shell of Sc is wide enough to take in part of the neighbours' states, so its weight in the filled states and at the Fermi level can be too high.", "The remaining notes are on the crystal's structure and ground state.", "r²SCAN can give a metal moments that are too large, or that the real one lacks, and can choose the wrong order."], "caution": "The crystal's structure or ground state is in some doubt; see the notes after the results.", "values": {"filled_shells": {"Sc 3d": {"electrons_per_atom": 2.0, "centre_eV": -1.94, "lower_mark_eV": -4.9, "upper_mark_eV": -0.4}, "Ti 3d": {"electrons_per_atom": 3.0, "centre_eV": -1.63, "lower_mark_eV": -4.3, "upper_mark_eV": -0.4}, "Al 3p": {"electrons_per_atom": 2.4, "centre_eV": -2.86, "lower_mark_eV": -6.1, "upper_mark_eV": -1.1}}, "states_at_the_fermi_level_per_eV_per_atom": 0.36, "mean_states_per_eV_per_atom_in_ranges_from_the_fermi_level": {"−1.5 to 0 eV": 0.51, "−0.3 to 0 eV": 0.33, "0 to 0.3 eV": 0.45, "0 to 1.5 eV": 1.09}, "shares_at_the_fermi_level_percent": {"Sc 3d": 56, "Ti 3d": 20, "Al 3p": 12, "the rest": 12}, "states_at_the_fermi_level_per_eV_per_atom_of_its_element": {"Sc 3d": 0.5, "Ti 3d": 0.72, "Al 3p": 0.088}}, "structure": {"cell": {"a": 3.368, "c": 16.353}, "sites": [["Sc", "2g", 0, 0, 0.1914], ["Sc", "2g", 0, 0, 0.3969], ["Ti", "1a", 0, 0, 0], ["Al", "1d", 0.5, 0.5, 0.5], ["Al", "2h", 0.5, 0.5, 0.0859], ["Al", "2h", 0.5, 0.5, 0.294]], "relaxed_in": "r²SCAN", "starting_structure": "a calculated one from the Alexandria database"}, "ground_state": {"method": "r²SCAN", "program": "our DFT code", "energy_above_hull_meV_per_atom": 30, "magnetic_order": "antiferromagnetic", "kind_of_order_is_decided_in_this_method": false}, "notes_on_the_results": {"notes": ["Within 1.5 eV of the Fermi level the density of states, per eV and atom and averaged over about 0.1 eV, is highest (1.42) at +1.20 eV. Within 1.5 eV of the Fermi level it is lowest (0.32) at −0.15 eV.", "The remaining notes are on the crystal's structure and ground state.", "The magnetic order is undecided, since the lowest states are too close to rank with confidence."]}, "run_times": {"this_property": ["Our DFT code, r²SCAN single point with density of states (20 atoms, 363 k-points, 1,200-point k-mesh for the density of states, spin-polarised): 52 s on 16 vCPUs (AMD EPYC)."]}}